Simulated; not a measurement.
{"formula": "Y3Co2Ni7", "space_group": "R-3m", "property": "plasma frequency and Fermi velocity", "method": {"name": "r²SCAN", "program": "The DFT code and BoltzTraP2 26.3.1", "known_error": "In our tests on 28 metals, its plasma frequencies missed the measured ones by 13% in the median and were mostly too high, most of all in the magnets Fe and FeSn, at 1.7 and 2.6 times the measured."}, "notes": ["BoltzTraP2 interpolated the bands from 2480 irreducible k-points. The sums over the Fermi surface are at 300 K, without spin–orbit coupling. The plasma frequency is Drude's, unscreened. All electrons are taken to have one mean free path λ, which isn't calculated. Correlations that make electrons heavier are left out.", "These are the figures of the magnetic order that is given, and can change much with that order.", "The remaining notes are on the crystal's structure and ground state.", "r²SCAN puts the magnetic metals Cr, Fe and Co too low in energy beside many of their compounds, so one that has been made can seem unstable, most of all where that element is among its competing phases.", "r²SCAN can give a metal moments that are too large, or that the real one lacks, and can choose the wrong order."], "structure": {"cell": {"a": 4.946, "c": 24.238}, "sites": [["Y", "3a", 0, 0, 0], ["Y", "6c", 0, 0, 0.1385], ["Co", "6c", 0, 0, 0.3311], ["Ni", "3b", 0, 0, 0.5], ["Ni", "18h", 0.1674, 0.8326, 0.2523]], "relaxed_in": "r²SCAN", "starting_structure": "a calculated one from the Alexandria database"}, "values": {"plasma_frequency_eV": 2.45, "rms_fermi_velocity_1e5_m_per_s": 2.21, "resistivity_times_mean_free_path_1e-16_ohm_m2": 22.4, "lowest_plasma_frequency_eV": 2.36, "highest_plasma_frequency_eV": 2.63, "resistivity_times_mean_free_path_along_best_axis_1e-16_ohm_m2": 19.4, "resistivity_times_mean_free_path_along_worst_axis_1e-16_ohm_m2": 24.3, "spin_polarisation_of_current_percent": 47}, "ground_state": {"method": "r²SCAN", "program": "dft", "energy_above_hull_meV_per_atom": 31, "magnetic_order": "ferromagnetic"}, "notes_on_the_results": {"notes": ["The plasma frequency is 2.36 eV in the ab plane and 2.63 along c, with a root mean square of 2.45.", "The resistivity times λ is 24.3 × 10⁻¹⁶ Ω m² in the ab plane and 19.4 along c, with a harmonic mean of 22.4.", "The mean plasma frequency is 2.10 eV for the majority spin and 1.27 eV for the minority spin, which add in squares. In these sums the two spins have 0.17 and 0.50 states per eV and atom, with root-mean-square velocities of 3.72 and 1.33 × 10⁵ m/s. With one relaxation time, the current's spin polarisation is 47%, in favour of the majority spin."]}, "run_times": {"this_property": ["r²SCAN single point with band energies, 17 runs (12 atoms, 512 k-points, spin-polarised): from 40 s (bands at 58 k-points) to 1.8 min (bands at 354 k-points) on 16 vCPUs (Intel Xeon), summing to 20 min.", "BoltzTraP2, band interpolation and Boltzmann transport, 5 runs (12 atoms, 18 bands): from 6 s (58 irreducible k-points) to 40 s (2,480 irreducible k-points) on 4 vCPUs (Intel Xeon), summing to 72 s.", "Together these used 5.3 vCPU-hours."]}}